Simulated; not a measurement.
{"formula": "GaN", "space_group": "Fm-3m", "property": "phonon spectrum", "method": {"name": "harmonic phonons by finite displacements in r²SCAN", "program": "The DFT code for the forces and phonopy 4.13 for the interpolation, with our own scripts for the force constants and sums", "known_error": "In our tests of r²SCAN on insulators without moments, the highest optical frequency at Γ, without any longitudinal shift, was typically 1.3% from the measured one (91 crystals) and the entropy at 298 K 1.2% (62), with nine in ten within about 6 and 4%, but one soft polar mode was 30% too low."}, "notes": ["The force constants are from frozen waves at 29 distinct wavevectors, on a superlattice that is at least 23 Å across.", "The LO–TO splitting is from Born charges and ε∞ found by perturbation theory with r²SCAN.", "The optical frequencies at Γ are without the shift of the longitudinal modes.", "The sums over the modes are given whether or not the crystal survives to each temperature, and leave out anharmonicity and thermal expansion.", "An instability between the calculated wavevectors could be missed, as could a weak one to a uniform strain.", "The Debye temperature is that of a Debye spectrum with the same mean frequency, and can lie far from the usual one, which rests on the sound waves.", "The dispersion's lines are in the reciprocal axes of the conventional cell, and run from Γ up to the wave that doubles the primitive cell. At ζ = 0 the longitudinal modes have their shift for that direction.", "The remaining notes are on the crystal's structure and ground state.", "A real form can lie above another if it is made at high pressure or temperature. DFT can also misrank two forms, as r²SCAN puts rutile above anatase, and hcp Co above bcc.", "The gap in r²SCAN is typically 20 to 30% too narrow, by our tests."], "values": {"has_imaginary_modes": false, "highest_frequency_cm-1": 674, "optical_frequencies_at_gamma_cm-1": [251, 251, 251], "highest_longitudinal_frequency_at_gamma_cm-1": 673, "frequencies_at_zone_boundary_cm-1": {"L": [155, 155, 225, 225, 383, 658], "X": [167, 167, 256, 439, 439, 601]}, "dispersion_cm-1": {"(ζ, 0, 0)": {"ζ = 0": [0, 0, 0, 251, 251, 673], "ζ = 1/4": [92, 92, 132, 299, 299, 663], "ζ = 1/2": [138, 138, 224, 377, 377, 636], "ζ = 3/4": [160, 160, 257, 424, 424, 611], "ζ = 1": [167, 167, 256, 439, 439, 601]}, "(ζ, ζ, 0)": {"ζ = 0": [0, 0, 0, 251, 251, 673], "ζ = 1/4": [90, 123, 205, 238, 347, 667], "ζ = 1/2": [146, 189, 257, 293, 491, 634], "ζ = 3/4": [166, 238, 242, 385, 559, 574], "ζ = 1": [167, 167, 256, 439, 439, 601]}, "(ζ, ζ, ζ)": {"ζ = 0": [0, 0, 0, 251, 251, 673], "ζ = 1/8": [69, 69, 145, 259, 259, 674], "ζ = 1/4": [117, 117, 262, 262, 269, 671], "ζ = 3/8": [145, 145, 243, 243, 353, 663], "ζ = 1/2": [155, 155, 225, 225, 383, 658]}}, "density_of_states": {"bin_width_cm-1": 40, "percent_of_modes": [0, 0, 2, 12, 16, 7, 13, 8, 4, 5, 6, 5, 4, 2, 3, 7, 6]}, "mean_frequency_cm-1": 334, "mean_frequency_by_element_cm-1": {"Ga": 206, "N": 462}, "debye_temperature_of_the_mean_frequency_K": 640, "widest_gap_cm-1": 0, "zero_point_energy_meV_per_atom": 62.1, "vibrational_free_energy_meV_per_atom": {"50 K": 62, "100 K": 61, "200 K": 53, "298 K": 36, "600 K": -50, "1000 K": -222}, "vibrational_entropy_J_per_K_mol_atoms": {"50 K": 0.6, "100 K": 3.9, "200 K": 12.2, "298 K": 19.4, "600 K": 34.7, "1000 K": 46.9}, "isochoric_heat_capacity_J_per_K_mol_atoms": {"50 K": 2.1, "100 K": 8.0, "200 K": 15.9, "298 K": 19.7, "600 K": 23.4, "1000 K": 24.4}, "isochoric_specific_heat_at_298_K_J_per_g_K": 0.472, "mean_on_site_force_constant_N_per_m": {"Ga": 199, "N": 192}, "rms_displacement_along_one_axis_at_298_K_Å": {"Ga": 0.061, "N": 0.068}, "rms_displacement_along_one_axis_at_0_K_Å": {"Ga": 0.036, "N": 0.054}}, "measured": ["Measured on GaN (P63mc): Debye temperature 653 K (single crystal, from elastic constants, average of measured single-crystal elastic constants).", "Measured on GaN (wurtzite, P63mc): Debye temperature 600 K.", "Measured on GaN (wurtzite, P63mc): Debye temperature 636 K (0 K, from elastic constants, derived from measured elastic constants).", "Measured on GaN (wurtzite, P63mc): heat capacity 35.3 J/(mol K) (300 K).", "Measured on GaN (P63mc): heat capacity 36 J/(mol K).", "Measured on GaN (F-43m): highest zone-centre phonon 552 cm⁻¹.", "Measured on GaN (P63mc): standard entropy 18.2 J/(K·mol of atoms) (give or take 1.5, at 298 K, by low-temperature heat-capacity calorimetry).", "Measured on GaN (P63mc): standard entropy 36.5 J/(mol K), or 18.25 J/(K·mol of atoms) (powder, 298 K, heat-capacity calorimetry).", "Measured on GaN (P63mc): standard entropy 36.5 J/(mol K) (powder, 298 K, heat-capacity calorimetry).", "Measured on GaN (wurtzite, P63mc): zone-centre LO phonon 742 cm⁻¹ (298 K, E1, Raman).", "Measured on GaN (P63mc): zone-centre LO phonon 92 meV, or 742 cm⁻¹.", "Measured on GaN (wurtzite, P63mc): zone-centre LO phonon 740 cm⁻¹ (single crystal, 298 K, E1, Raman scattering)."], "structure": {"cell": {"a": 4.217}, "sites": [["Ga", "4a", 0, 0, 0], ["N", "4b", 0.5, 0.5, 0.5]], "relaxed_in": "r²SCAN", "starting_structure": "a calculated one from the Materials Project"}, "ground_state": {"method": "r²SCAN", "program": "dft", "energy_above_hull_meV_per_atom": 475, "magnetic_order": "none"}, "notes_on_the_results": {"notes": ["The zone's boundary is listed only where a wave doubles the cell. The softest mode there has 100% of its kinetic energy on Ga, and moves the atoms mostly across the wavevector. Ga moves furthest.", "The spectrum has no gap wider than 6 cm⁻¹.", "The remaining notes are on the crystal's structure and ground state.", "The crystal lies 475 meV per atom above another structure of this formula, one from the Materials Project in space group P6_3mc."]}, "run_times": {"this_property": ["r²SCAN single point, 12 runs: from 4 s (2 atoms, 2,048 k-points) to 24 s (8 atoms, 512 k-points) on 4 vCPUs (AMD EPYC), summing to 3.3 min.", "r²SCAN single point, 37 runs (16 atoms, 256 k-points): 10 to 19 s each on 16 vCPUs (AMD EPYC), summing to 8.6 min.", "r²SCAN DFPT permittivity and Born charges with their ground state (2 atoms, 8×8×8 k-mesh, further k-points of its own for the field's response): 8 s on 4 vCPUs (AMD EPYC).", "phonopy, phonon spectrum and thermal properties from given force constants (2 atoms): 3 s on 4 vCPUs (AMD EPYC).", "phonopy, phonon density of states from given force constants (2 atoms): 25 s on 4 vCPUs (AMD EPYC).", "phonopy, phonon dispersion from given force constants (2 atoms): 4 s on 4 vCPUs (AMD EPYC).", "Together these used 2.6 vCPU-hours."]}}